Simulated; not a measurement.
{"formula": "Y6MoO12", "space_group": "R-3", "property": "relaxed structure and formation energy", "method": {"name": "r²SCAN", "program": "dft", "known_error": "On oxides and halides in our tests, it missed measured formation enthalpies by 0.07 eV per atom and volumes by 1% on average. Its competing phases and elements may have used one too. Put on one zero, their energies agreed within 0.13 meV per atom in nine of ten, but about one magnetic run in fifty ended in another state."}, "notes": ["A learned potential took the relaxation's first steps, and DFT finished it. No distortion of lower symmetry was looked for, except any that an order of spins or orbitals brings, so the crystal may be unstable against one.", "The hull is built from a list of measured and predicted phases of these elements, in the same method. Most of those were relaxed by a learned potential and then loosely by DFT, which in a few left the potential's cell as it was.", "In our tests the cohesive energies of 22 transition metals missed by 0.4 eV per atom on average, and a compound carries its elements' errors in proportion.", "A label such as O1 counts that element's sites, in the structure's order.", "The formation energy is relative to hcp Y (ferromagnetic in r²SCAN, unlike the real metal; the moments lower that metal by about 40 meV per Y atom), bcc Mo and O₂ molecules.", "The gap in r²SCAN is typically 20 to 30% too narrow, by our tests."], "values": {"formation_energy_eV_per_atom": -3.559, "energy_above_hull_meV_per_atom": 0, "cohesive_energy_eV_per_atom": 6.95, "band_gap_eV": 2.63, "gap_is_direct": false, "least_direct_gap_eV": 2.69, "density_g_per_cm3": 5.33, "volume_Å3_per_atom": 13.47, "magnetic_order": "none", "dimensions_of_bonding": 3, "is_polar": false, "nearest_neighbours_Å": {"Mo–O": 1.93, "Y–O": 2.18}, "neighbours": {"Y": "7 O at 2.18 to 2.67 Å", "Mo": "6 O at 1.93 Å [MoO₆ octahedron, angles 86 to 94°]", "O1": "4 Y at 2.18 to 2.29 Å", "O2": "1 Mo at 1.93 Å and 3 Y (1 at 2.38, 1 at 2.42 and 1 at 2.67 Å)"}, "shortest_distances_of_other_pairs_Å": {"Y–Y": 3.54, "Y–Mo": 3.58}, "lowest_mixture_of_other_formulas": [{"formula": "Y2O3", "space_group": "Ia-3", "share_of_atoms": 0.526, "formation_energy_eV_per_atom": -3.871, "structure_is_from": "the Materials Project"}, {"formula": "Y2MoO6", "space_group": "C2/c", "share_of_atoms": 0.474, "formation_energy_eV_per_atom": -3.21, "structure_is_from": "the Materials Project"}], "energy_above_that_mixture_meV_per_atom": -1}, "structure": {"cell": {"a": 9.75, "c": 9.326}, "sites": [["Y", "18f", 0.0424, 0.2551, 0.6439], ["Mo", "3a", 0, 0, 0], ["O", "18f", 0.032, 0.2235, 0.4003], ["O", "18f", 0.038, 0.1828, 0.8879]], "relaxed_in": "r²SCAN", "before_relaxation": {"source": "a calculated one from the Materials Cloud three-dimensional crystals database, as copied in the data set Massive Atomic Diversity", "space_group": "R-3", "cell": {"a": 9.688, "c": 9.275}, "sites": [["Y", "18f", 0.0425, 0.2557, 0.6433], ["Mo", "3a", 0, 0, 0], ["O", "18f", 0.0325, 0.2234, 0.4004], ["O", "18f", 0.0382, 0.184, 0.8874]]}}, "notes_on_the_results": {"notes": ["Through its 7 O, Y shares edges with 8 Y and 1 Mo, and corners with 2 Y and 1 Mo. Through its 6 O, Mo shares edges with 6 Y, and corners with 6 Y.", "Learned potentials relaxed some other structures of this formula and put them higher, and DFT didn't calculate them. The nearest is in space group P-1, and is estimated to lie about 230 meV per atom higher.", "The relaxed crystal is itself among the listed phases, one built by analogy with a form of Y₆WO₁₂.", "No moments survive from a start with parallel spins.", "The band gap is indirect, from a point near k = (0.44, −0.42, 0.19) to the zone-boundary point k = (0.5, 0.5, 0). The least direct gap lies at a point near k = (0.53, 0.27, 0.07). Here k is in the reciprocal axes of the conventional cell."]}, "run_times": {"relaxation_and_ground_state": ["r²SCAN single point, 2 runs (19 atoms): 14 s (54 k-points, spin-polarised) and 16 s (160 k-points) on 4 vCPUs (AMD EPYC).", "r²SCAN relaxation (19 atoms, 54 k-points, 5 steps): 8 s on 16 vCPUs (AMD EPYC).", "r²SCAN single point with band energies, 2 runs (19 atoms, 54 k-points): 5 s (bands at 53 k-points) and 8 s (bands at 63 k-points) on 16 vCPUs (AMD EPYC).", "r²SCAN single point with band energies (19 atoms, 54 k-points, bands at 30 k-points): 13 s on 4 vCPUs (AMD EPYC).", "Together these used 8.5 vCPU-minutes."]}}